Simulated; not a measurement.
{"series": "interstitial H beside site 66 in a stack of Si₀.₇₅Ge₀.₂₅ on Si(001), and in stacks of the same bonding, by the alloy's share of Ge", "what_changes": "the alloy's share of Ge", "about": "These values are gathered from the members' own records, and the series may have further members that aren't given here. A pair of members is compared in the methods that have both. The methods disagree on it if two put it in opposite orders, each by more than any stated margin, and it's otherwise too close to tell if one is within that margin. Signs are counted likewise. A percentage is null where the mean size is within the margin. Agreement between methods doesn't show that they're right.", "quantities": [{"quantity": "the formation energy of charge −1, in eV, with atoms exchanged with their elements and the Fermi level at the valence edge that each member names", "methods_and_checks": ["Plane-wave PAW DFT, with waves that fade out about a cutoff of 510 eV and end at 561, the one k-point (¼, ¼, ¼) and 0.01 eV of Gaussian smearing. The meta-GGA r²SCAN and the screened hybrid HSE06 each relaxed all the atoms, at a fixed lattice. Each cell is a periodic stack of 200 to 350 atoms or so, and a charge's images are corrected for in a model of layered dielectrics. Each charge has the lowest form that a search found near that site with the charge kept at the defect. Where a level lies outside the stack's gap, one of its charges is only metastable, and may lie several eV over a form that gives its carrier to the bands. A layer's band edges are calculated apart, in the same functional on a k-mesh, and lined up by the potential at its inner atoms. They are the bulk material's, and lack a thin layer's confinement, though a monolayer's are those of the lone sheet. A crystal's have r²SCAN's shift from spin–orbit coupling, which nothing else has, and a glass's lie in the tails of its bands. Against 10 measured levels of dangling bonds at Si and SiC under SiO₂, HSE06 was 0.58 eV off on average (28% of the gap). That failed our check, as it did no better between like cases than predicting no change. On Si its +1/0 levels were on average 0.31 eV too low (28%), and its 0/−1 levels 0.13 eV too high (12%). On SiC those of a C adatom over a second-layer C, which may not be the measured centre, were 2.01 eV too high (62%). Against 46 measured levels of main-group defects in bulk crystals, placed in the middle of such stacks' channels, HSE06 gave a value for 43, and was 0.13 eV off on average (7% of the gap). That missed our marks, but beat predicting no change between like cases. Against 24 measured levels of transition metals placed likewise, HSE06 was 0.18 eV off on average (13% of the gap). That passed our check. Against 7 measured valence offsets of heterojunctions, HSE06 was 0.12 eV off on average (23% of their size). That missed our marks, but beat predicting no change between like cases. HSE06's isotropic hyperfine couplings were a median of 22% from 9 measured ones. That missed our marks, but beat predicting no change between like cases."], "members": [{"member": "25%: interstitial H, 7.8 Å into the Si₀.₇₅Ge₀.₂₅ from interface 2, the (001) interface of Si under Si₀.₇₅Ge₀.₂₅ (started beside Si66), from the valence edge of Si₀.₇₅Ge₀.₂₅", "HSE06": 2.02, "HISS": 2.36, "r²SCAN": 1.79}, {"member": "50%: interstitial H, 7.5 Å into the Si₀.₅Ge₀.₅ from interface 1, the (001) interface of Si₀.₅Ge₀.₅ under Si (started beside Si66), from the valence edge of Si₀.₅Ge₀.₅", "note": "In charge 0 the atoms ended in different forms in HSE06 and r²SCAN, so part of their difference is one of structure.", "HSE06": 1.79, "HISS": 2.11, "r²SCAN": 1.57}, {"member": "100%: interstitial H, 7.8 Å into the Ge from interface 1, the (001) interface of Ge under Si (started beside Ge66), from the valence edge of Ge", "note": "In a cell of twice the area, charge 0 didn't stay at the defect or gave no result, so it may be bound only by the small cell.", "HSE06": 1.79, "HISS": 2.12, "r²SCAN": 1.58}], "agreement": {"margin": 0.05, "all methods": {"on_each_member's_sign": {"agree": 3, "disagree": 0}, "on_each_pair's_order": {"agree": 2, "disagree": 0, "too_close_to_tell": 1}}, "HISS against HSE06": {"on_each_member's_sign": {"agree": 3, "disagree": 0}, "on_each_pair's_order": {"agree": 2, "disagree": 0, "too_close_to_tell": 1}, "mean_difference": 0.33, "mean_absolute_difference_as_percent_of_the_mean_size": 17.7, "mean_absolute_difference_in_changes_between_members_as_percent_of_their_mean_size": 8.7}, "r²SCAN against HSE06": {"on_each_member's_sign": {"agree": 3, "disagree": 0}, "on_each_pair's_order": {"agree": 2, "disagree": 0, "too_close_to_tell": 1}, "mean_difference": -0.22, "mean_absolute_difference_as_percent_of_the_mean_size": 11.8, "mean_absolute_difference_in_changes_between_members_as_percent_of_their_mean_size": 8.7}}}, {"quantity": "the formation energy of charge +1, in eV, with atoms exchanged with their elements and the Fermi level at the valence edge that each member names", "methods_and_checks": ["Plane-wave PAW DFT, with waves that fade out about a cutoff of 510 eV and end at 561, the one k-point (¼, ¼, ¼) and 0.01 eV of Gaussian smearing. The meta-GGA r²SCAN and the screened hybrid HSE06 each relaxed all the atoms, at a fixed lattice. Each cell is a periodic stack of 200 to 350 atoms or so, and a charge's images are corrected for in a model of layered dielectrics. Each charge has the lowest form that a search found near that site with the charge kept at the defect. Where a level lies outside the stack's gap, one of its charges is only metastable, and may lie several eV over a form that gives its carrier to the bands. A layer's band edges are calculated apart, in the same functional on a k-mesh, and lined up by the potential at its inner atoms. They are the bulk material's, and lack a thin layer's confinement, though a monolayer's are those of the lone sheet. A crystal's have r²SCAN's shift from spin–orbit coupling, which nothing else has, and a glass's lie in the tails of its bands. Against 10 measured levels of dangling bonds at Si and SiC under SiO₂, HSE06 was 0.58 eV off on average (28% of the gap). That failed our check, as it did no better between like cases than predicting no change. On Si its +1/0 levels were on average 0.31 eV too low (28%), and its 0/−1 levels 0.13 eV too high (12%). On SiC those of a C adatom over a second-layer C, which may not be the measured centre, were 2.01 eV too high (62%). Against 46 measured levels of main-group defects in bulk crystals, placed in the middle of such stacks' channels, HSE06 gave a value for 43, and was 0.13 eV off on average (7% of the gap). That missed our marks, but beat predicting no change between like cases. Against 24 measured levels of transition metals placed likewise, HSE06 was 0.18 eV off on average (13% of the gap). That passed our check. Against 7 measured valence offsets of heterojunctions, HSE06 was 0.12 eV off on average (23% of their size). That missed our marks, but beat predicting no change between like cases. HSE06's isotropic hyperfine couplings were a median of 22% from 9 measured ones. That missed our marks, but beat predicting no change between like cases."], "members": [{"member": "25%: interstitial H, 8.3 Å into the Si₀.₇₅Ge₀.₂₅ from interface 1, the (001) interface of Si₀.₇₅Ge₀.₂₅ under Si (started beside Si66), from the valence edge of Si₀.₇₅Ge₀.₂₅", "HSE06": 1.1, "HISS": 0.94, "r²SCAN": 1.29}, {"member": "50%: interstitial H, 8.3 Å into the Si₀.₅Ge₀.₅ from interface 1, the (001) interface of Si₀.₅Ge₀.₅ under Si (started beside Si66), from the valence edge of Si₀.₅Ge₀.₅", "note": "In charge 0 the atoms ended in different forms in HSE06 and r²SCAN, so part of their difference is one of structure.", "HSE06": 1.33, "HISS": 1.2, "r²SCAN": 1.51}, {"member": "100%: interstitial H, 7.3 Å into the Ge from interface 1, the (001) interface of Ge under Si (started beside Ge66), from the valence edge of Ge", "note": "In a cell of twice the area, charge 0 didn't stay at the defect or gave no result, so it may be bound only by the small cell.", "HSE06": 1.79, "HISS": 1.68, "r²SCAN": 1.92}], "agreement": {"margin": 0.05, "all methods": {"on_each_member's_sign": {"agree": 3, "disagree": 0}, "on_each_pair's_order": {"agree": 3, "disagree": 0}}, "HISS against HSE06": {"on_each_member's_sign": {"agree": 3, "disagree": 0}, "on_each_pair's_order": {"agree": 3, "disagree": 0}, "mean_difference": -0.133, "mean_absolute_difference_as_percent_of_the_mean_size": 9.5, "mean_absolute_difference_in_changes_between_members_as_percent_of_their_mean_size": 7.2}, "r²SCAN against HSE06": {"on_each_member's_sign": {"agree": 3, "disagree": 0}, "on_each_pair's_order": {"agree": 3, "disagree": 0}, "mean_difference": 0.167, "mean_absolute_difference_as_percent_of_the_mean_size": 11.8, "mean_absolute_difference_in_changes_between_members_as_percent_of_their_mean_size": 8.7}}}, {"quantity": "the formation energy of charge 0, in eV, with atoms exchanged with their elements", "methods_and_checks": ["Plane-wave PAW DFT, with waves that fade out about a cutoff of 510 eV and end at 561, the one k-point (¼, ¼, ¼) and 0.01 eV of Gaussian smearing. The meta-GGA r²SCAN and the screened hybrid HSE06 each relaxed all the atoms, at a fixed lattice. Each cell is a periodic stack of 200 to 350 atoms or so, and a charge's images are corrected for in a model of layered dielectrics. Each charge has the lowest form that a search found near that site with the charge kept at the defect. Where a level lies outside the stack's gap, one of its charges is only metastable, and may lie several eV over a form that gives its carrier to the bands. A layer's band edges are calculated apart, in the same functional on a k-mesh, and lined up by the potential at its inner atoms. They are the bulk material's, and lack a thin layer's confinement, though a monolayer's are those of the lone sheet. A crystal's have r²SCAN's shift from spin–orbit coupling, which nothing else has, and a glass's lie in the tails of its bands. Against 10 measured levels of dangling bonds at Si and SiC under SiO₂, HSE06 was 0.58 eV off on average (28% of the gap). That failed our check, as it did no better between like cases than predicting no change. On Si its +1/0 levels were on average 0.31 eV too low (28%), and its 0/−1 levels 0.13 eV too high (12%). On SiC those of a C adatom over a second-layer C, which may not be the measured centre, were 2.01 eV too high (62%). Against 46 measured levels of main-group defects in bulk crystals, placed in the middle of such stacks' channels, HSE06 gave a value for 43, and was 0.13 eV off on average (7% of the gap). That missed our marks, but beat predicting no change between like cases. Against 24 measured levels of transition metals placed likewise, HSE06 was 0.18 eV off on average (13% of the gap). That passed our check. Against 7 measured valence offsets of heterojunctions, HSE06 was 0.12 eV off on average (23% of their size). That missed our marks, but beat predicting no change between like cases. HSE06's isotropic hyperfine couplings were a median of 22% from 9 measured ones. That missed our marks, but beat predicting no change between like cases."], "members": [{"member": "25%: interstitial H, 8.3 Å into the Si₀.₇₅Ge₀.₂₅ from interface 1, the (001) interface of Si₀.₇₅Ge₀.₂₅ under Si (started beside Si66), from the valence edge of Si₀.₇₅Ge₀.₂₅", "HSE06": 1.81, "HISS": 1.89, "r²SCAN": 1.7}, {"member": "50%: interstitial H, 7.4 Å into the Si₀.₅Ge₀.₅ from interface 1, the (001) interface of Si₀.₅Ge₀.₅ under Si (started beside Si66), from the valence edge of Si₀.₅Ge₀.₅", "note": "In charge 0 the atoms ended in different forms in HSE06 and r²SCAN, so part of their difference is one of structure.", "HSE06": 1.86, "HISS": 2.02, "r²SCAN": 1.76}, {"member": "100%: interstitial H, 7.3 Å into the Ge from interface 1, the (001) interface of Ge under Si (started beside Ge66), from the valence edge of Ge", "note": "In a cell of twice the area, charge 0 didn't stay at the defect or gave no result, so it may be bound only by the small cell.", "HSE06": 2.04, "HISS": 2.13}], "agreement": {"margin": 0.05, "all methods": {"on_each_member's_sign": {"agree": 3, "disagree": 0}, "on_each_pair's_order": {"agree": 2, "disagree": 0, "too_close_to_tell": 1}}, "HISS against HSE06": {"on_each_member's_sign": {"agree": 3, "disagree": 0}, "on_each_pair's_order": {"agree": 2, "disagree": 0, "too_close_to_tell": 1}, "mean_difference": 0.11, "mean_absolute_difference_as_percent_of_the_mean_size": 5.8, "mean_absolute_difference_in_changes_between_members_as_percent_of_their_mean_size": 34.8}, "r²SCAN against HSE06": {"on_each_member's_sign": {"agree": 2, "disagree": 0}, "on_each_pair's_order": {"agree": 0, "disagree": 0, "too_close_to_tell": 1}, "mean_difference": -0.105, "mean_absolute_difference_as_percent_of_the_mean_size": 5.7, "mean_absolute_difference_in_changes_between_members_as_percent_of_their_mean_size": 20.0}}}, {"quantity": "the level +1/0, in eV over the valence edge that each member names", "methods_and_checks": ["Plane-wave PAW DFT, with waves that fade out about a cutoff of 510 eV and end at 561, the one k-point (¼, ¼, ¼) and 0.01 eV of Gaussian smearing. The meta-GGA r²SCAN and the screened hybrid HSE06 each relaxed all the atoms, at a fixed lattice. Each cell is a periodic stack of 200 to 350 atoms or so, and a charge's images are corrected for in a model of layered dielectrics. Each charge has the lowest form that a search found near that site with the charge kept at the defect. Where a level lies outside the stack's gap, one of its charges is only metastable, and may lie several eV over a form that gives its carrier to the bands. A layer's band edges are calculated apart, in the same functional on a k-mesh, and lined up by the potential at its inner atoms. They are the bulk material's, and lack a thin layer's confinement, though a monolayer's are those of the lone sheet. A crystal's have r²SCAN's shift from spin–orbit coupling, which nothing else has, and a glass's lie in the tails of its bands. Against 10 measured levels of dangling bonds at Si and SiC under SiO₂, HSE06 was 0.58 eV off on average (28% of the gap). That failed our check, as it did no better between like cases than predicting no change. On Si its +1/0 levels were on average 0.31 eV too low (28%), and its 0/−1 levels 0.13 eV too high (12%). On SiC those of a C adatom over a second-layer C, which may not be the measured centre, were 2.01 eV too high (62%). Against 46 measured levels of main-group defects in bulk crystals, placed in the middle of such stacks' channels, HSE06 gave a value for 43, and was 0.13 eV off on average (7% of the gap). That missed our marks, but beat predicting no change between like cases. Against 24 measured levels of transition metals placed likewise, HSE06 was 0.18 eV off on average (13% of the gap). That passed our check. Against 7 measured valence offsets of heterojunctions, HSE06 was 0.12 eV off on average (23% of their size). That missed our marks, but beat predicting no change between like cases. HSE06's isotropic hyperfine couplings were a median of 22% from 9 measured ones. That missed our marks, but beat predicting no change between like cases."], "members": [{"member": "25%: interstitial H, in charge +1, 8.3 Å into the Si₀.₇₅Ge₀.₂₅ from interface 1, the (001) interface of Si₀.₇₅Ge₀.₂₅ under Si; in charge 0, 8.3 Å into the Si₀.₇₅Ge₀.₂₅ from interface 1, the (001) interface of Si₀.₇₅Ge₀.₂₅ under Si (started beside Si66), from the valence edge of Si₀.₇₅Ge₀.₂₅", "note": "In HSE06 these two charges are never the lowest together.", "HSE06": 0.71, "HISS": 0.95, "TASK": 0.54, "r²SCAN": 0.41}, {"member": "50%: interstitial H, in charge +1, 8.3 Å into the Si₀.₅Ge₀.₅ from interface 1, the (001) interface of Si₀.₅Ge₀.₅ under Si; in charge 0, 7.4 Å into the Si₀.₅Ge₀.₅ from interface 1, the (001) interface of Si₀.₅Ge₀.₅ under Si (started beside Si66), from the valence edge of Si₀.₅Ge₀.₅", "note": "In HSE06 these two charges are never the lowest together. In charge 0 the atoms ended in different forms in HSE06 and r²SCAN, so part of their difference is one of structure.", "HSE06": 0.52, "HISS": 0.82, "TASK": 0.43, "r²SCAN": 0.25}, {"member": "100%: interstitial H, in charge +1, 7.3 Å into the Ge from interface 1, the (001) interface of Ge under Si; in charge 0, 7.3 Å into the Ge from interface 1, the (001) interface of Ge under Si (started beside Ge66), from the valence edge of Ge", "note": "In HSE06 these two charges are never the lowest together. In a cell of twice the area, charge 0 didn't stay at the defect or gave no result, so it may be bound only by the small cell.", "HSE06": 0.25, "HISS": 0.45, "TASK": 0.19}], "agreement": {"margin": 0.05, "HISS against HSE06": {"on_each_member's_sign": {"agree": 3, "disagree": 0}, "on_each_pair's_order": {"agree": 3, "disagree": 0}, "mean_difference": 0.247, "mean_absolute_difference_as_percent_of_the_mean_size": 50.0, "mean_absolute_difference_in_changes_between_members_as_percent_of_their_mean_size": 21.7}, "TASK against HSE06": {"on_each_member's_sign": {"agree": 3, "disagree": 0}, "on_each_pair's_order": {"agree": 3, "disagree": 0}, "mean_difference": -0.107, "mean_absolute_difference_as_percent_of_the_mean_size": 21.6, "mean_absolute_difference_in_changes_between_members_as_percent_of_their_mean_size": 23.9}, "r²SCAN against HSE06": {"on_each_member's_sign": {"agree": 2, "disagree": 0}, "on_each_pair's_order": {"agree": 1, "disagree": 0}, "mean_difference": -0.285, "mean_absolute_difference_as_percent_of_the_mean_size": 46.3, "mean_absolute_difference_in_changes_between_members_as_percent_of_their_mean_size": 15.8}}}, {"quantity": "the level +1/−1, in eV over the valence edge that each member names", "methods_and_checks": ["Plane-wave PAW DFT, with waves that fade out about a cutoff of 510 eV and end at 561, the one k-point (¼, ¼, ¼) and 0.01 eV of Gaussian smearing. The meta-GGA r²SCAN and the screened hybrid HSE06 each relaxed all the atoms, at a fixed lattice. Each cell is a periodic stack of 200 to 350 atoms or so, and a charge's images are corrected for in a model of layered dielectrics. Each charge has the lowest form that a search found near that site with the charge kept at the defect. Where a level lies outside the stack's gap, one of its charges is only metastable, and may lie several eV over a form that gives its carrier to the bands. A layer's band edges are calculated apart, in the same functional on a k-mesh, and lined up by the potential at its inner atoms. They are the bulk material's, and lack a thin layer's confinement, though a monolayer's are those of the lone sheet. A crystal's have r²SCAN's shift from spin–orbit coupling, which nothing else has, and a glass's lie in the tails of its bands. Against 10 measured levels of dangling bonds at Si and SiC under SiO₂, HSE06 was 0.58 eV off on average (28% of the gap). That failed our check, as it did no better between like cases than predicting no change. On Si its +1/0 levels were on average 0.31 eV too low (28%), and its 0/−1 levels 0.13 eV too high (12%). On SiC those of a C adatom over a second-layer C, which may not be the measured centre, were 2.01 eV too high (62%). Against 46 measured levels of main-group defects in bulk crystals, placed in the middle of such stacks' channels, HSE06 gave a value for 43, and was 0.13 eV off on average (7% of the gap). That missed our marks, but beat predicting no change between like cases. Against 24 measured levels of transition metals placed likewise, HSE06 was 0.18 eV off on average (13% of the gap). That passed our check. Against 7 measured valence offsets of heterojunctions, HSE06 was 0.12 eV off on average (23% of their size). That missed our marks, but beat predicting no change between like cases. HSE06's isotropic hyperfine couplings were a median of 22% from 9 measured ones. That missed our marks, but beat predicting no change between like cases."], "members": [{"member": "25%: interstitial H, in charge +1, 8.3 Å into the Si₀.₇₅Ge₀.₂₅ from interface 1, the (001) interface of Si₀.₇₅Ge₀.₂₅ under Si; in charge −1, 7.8 Å into the Si₀.₇₅Ge₀.₂₅ from interface 2, the (001) interface of Si under Si₀.₇₅Ge₀.₂₅ (started beside Si66), from the valence edge of Si₀.₇₅Ge₀.₂₅", "HSE06": 0.46, "HISS": 0.71, "TASK": 0.34, "r²SCAN": 0.25}, {"member": "50%: interstitial H, in charge +1, 8.3 Å into the Si₀.₅Ge₀.₅ from interface 1, the (001) interface of Si₀.₅Ge₀.₅ under Si; in charge −1, 7.5 Å into the Si₀.₅Ge₀.₅ from interface 1, the (001) interface of Si₀.₅Ge₀.₅ under Si (started beside Si66), from the valence edge of Si₀.₅Ge₀.₅", "note": "In charge 0 the atoms ended in different forms in HSE06 and r²SCAN, so part of their difference is one of structure.", "HSE06": 0.23, "HISS": 0.45, "TASK": 0.12, "r²SCAN": 0.03}, {"member": "100%: interstitial H, in charge +1, 7.3 Å into the Ge from interface 1, the (001) interface of Ge under Si; in charge −1, 7.8 Å into the Ge from interface 1, the (001) interface of Ge under Si (started beside Ge66), from the valence edge of Ge", "note": "In a cell of twice the area, charge 0 didn't stay at the defect or gave no result, so it may be bound only by the small cell.", "HSE06": 0.0, "HISS": 0.22, "TASK": -0.03, "r²SCAN": -0.17}], "agreement": {"margin": 0.05, "HISS against HSE06": {"on_each_member's_sign": {"agree": 2, "disagree": 0, "too_close_to_tell": 1}, "on_each_pair's_order": {"agree": 3, "disagree": 0}, "mean_difference": 0.23, "mean_absolute_difference_as_percent_of_the_mean_size": 100.0, "mean_absolute_difference_in_changes_between_members_as_percent_of_their_mean_size": 6.5}, "TASK against HSE06": {"on_each_member's_sign": {"agree": 2, "disagree": 0, "too_close_to_tell": 1}, "on_each_pair's_order": {"agree": 3, "disagree": 0}, "mean_difference": -0.0867, "mean_absolute_difference_as_percent_of_the_mean_size": 37.7, "mean_absolute_difference_in_changes_between_members_as_percent_of_their_mean_size": 19.6}, "r²SCAN against HSE06": {"on_each_member's_sign": {"agree": 1, "disagree": 0, "too_close_to_tell": 2}, "on_each_pair's_order": {"agree": 3, "disagree": 0}, "mean_difference": -0.193, "mean_absolute_difference_as_percent_of_the_mean_size": 84.1, "mean_absolute_difference_in_changes_between_members_as_percent_of_their_mean_size": 8.7}}}, {"quantity": "the level 0/−1, in eV over the valence edge that each member names", "methods_and_checks": ["Plane-wave PAW DFT, with waves that fade out about a cutoff of 510 eV and end at 561, the one k-point (¼, ¼, ¼) and 0.01 eV of Gaussian smearing. The meta-GGA r²SCAN and the screened hybrid HSE06 each relaxed all the atoms, at a fixed lattice. Each cell is a periodic stack of 200 to 350 atoms or so, and a charge's images are corrected for in a model of layered dielectrics. Each charge has the lowest form that a search found near that site with the charge kept at the defect. Where a level lies outside the stack's gap, one of its charges is only metastable, and may lie several eV over a form that gives its carrier to the bands. A layer's band edges are calculated apart, in the same functional on a k-mesh, and lined up by the potential at its inner atoms. They are the bulk material's, and lack a thin layer's confinement, though a monolayer's are those of the lone sheet. A crystal's have r²SCAN's shift from spin–orbit coupling, which nothing else has, and a glass's lie in the tails of its bands. Against 10 measured levels of dangling bonds at Si and SiC under SiO₂, HSE06 was 0.58 eV off on average (28% of the gap). That failed our check, as it did no better between like cases than predicting no change. On Si its +1/0 levels were on average 0.31 eV too low (28%), and its 0/−1 levels 0.13 eV too high (12%). On SiC those of a C adatom over a second-layer C, which may not be the measured centre, were 2.01 eV too high (62%). Against 46 measured levels of main-group defects in bulk crystals, placed in the middle of such stacks' channels, HSE06 gave a value for 43, and was 0.13 eV off on average (7% of the gap). That missed our marks, but beat predicting no change between like cases. Against 24 measured levels of transition metals placed likewise, HSE06 was 0.18 eV off on average (13% of the gap). That passed our check. Against 7 measured valence offsets of heterojunctions, HSE06 was 0.12 eV off on average (23% of their size). That missed our marks, but beat predicting no change between like cases. HSE06's isotropic hyperfine couplings were a median of 22% from 9 measured ones. That missed our marks, but beat predicting no change between like cases."], "members": [{"member": "25%: interstitial H, in charge 0, 8.3 Å into the Si₀.₇₅Ge₀.₂₅ from interface 1, the (001) interface of Si₀.₇₅Ge₀.₂₅ under Si; in charge −1, 7.8 Å into the Si₀.₇₅Ge₀.₂₅ from interface 2, the (001) interface of Si under Si₀.₇₅Ge₀.₂₅ (started beside Si66), from the valence edge of Si₀.₇₅Ge₀.₂₅", "note": "In HSE06 these two charges are never the lowest together.", "HSE06": 0.22, "HISS": 0.47, "TASK": 0.14, "r²SCAN": 0.09}, {"member": "50%: interstitial H, in charge 0, 7.4 Å into the Si₀.₅Ge₀.₅ from interface 1, the (001) interface of Si₀.₅Ge₀.₅ under Si; in charge −1, 7.5 Å into the Si₀.₅Ge₀.₅ from interface 1, the (001) interface of Si₀.₅Ge₀.₅ under Si (started beside Si66), from the valence edge of Si₀.₅Ge₀.₅", "note": "In HSE06 these two charges are never the lowest together. In charge 0 the atoms ended in different forms in HSE06 and r²SCAN, so part of their difference is one of structure.", "HSE06": -0.07, "HISS": 0.09, "TASK": -0.18, "r²SCAN": -0.19}, {"member": "100%: interstitial H, in charge 0, 7.3 Å into the Ge from interface 1, the (001) interface of Ge under Si; in charge −1, 7.8 Å into the Ge from interface 1, the (001) interface of Ge under Si (started beside Ge66), from the valence edge of Ge", "note": "In HSE06 these two charges are never the lowest together. In a cell of twice the area, charge 0 didn't stay at the defect or gave no result, so it may be bound only by the small cell.", "HSE06": -0.25, "HISS": -0.01, "TASK": -0.25}], "agreement": {"margin": 0.05, "HISS against HSE06": {"on_each_member's_sign": {"agree": 1, "disagree": 1, "too_close_to_tell": 1}, "on_each_pair's_order": {"agree": 3, "disagree": 0}, "mean_difference": 0.217, "mean_absolute_difference_as_percent_of_the_mean_size": 120.4, "mean_absolute_difference_in_changes_between_members_as_percent_of_their_mean_size": 19.1}, "TASK against HSE06": {"on_each_member's_sign": {"agree": 3, "disagree": 0}, "on_each_pair's_order": {"agree": 3, "disagree": 0}, "mean_difference": -0.0633, "mean_absolute_difference_as_percent_of_the_mean_size": 35.2, "mean_absolute_difference_in_changes_between_members_as_percent_of_their_mean_size": 23.4}, "r²SCAN against HSE06": {"on_each_member's_sign": {"agree": 2, "disagree": 0}, "on_each_pair's_order": {"agree": 1, "disagree": 0}, "mean_difference": -0.125, "mean_absolute_difference_as_percent_of_the_mean_size": 86.2, "mean_absolute_difference_in_changes_between_members_as_percent_of_their_mean_size": 3.4}}}]}